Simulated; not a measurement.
{"formula": "Rb2CaCdBr6", "space_group": "P2_1/c", "property": "electric field gradients and quadrupole couplings", "method": {"name": "r²SCAN+rVV10", "program": "dft", "known_error": "In our tests on 74 crystals, 83 quadrupole couplings of various elements lay typically 10% from the measured ones, and within 25% four times in five, though small ones can be far off."}, "notes": ["The gradients are for atoms at rest. Vzz is the tensor's principal value of largest size. A coupling is the size of eQVzz/h, for the isotope's tabulated quadrupole moment Q (Stone, IAEA, INDC(NDS)-0833, 2021). A site's number counts its element's sites in the structure's order.", "The remaining notes are on the crystal's structure and ground state.", "The gap of a halide in r²SCAN+rVV10 is typically 25 to 35% too narrow, by our tests."], "caution": "Some of these results are doubtful; see the notes after them.", "structure": {"cell": {"a": 7.579, "b": 7.88, "c": 13.331, "beta": 124.41}, "sites": [["Rb", "4e", 0.2729, 0.068, 0.7511], ["Ca", "2a", 0, 0, 0], ["Cd", "2d", 0.5, 0, 0.5], ["Br", "4e", 0.1786, 0.0062, 0.2546], ["Br", "4e", 0.2385, 0.6949, 0.0378], ["Br", "4e", 0.3458, 0.204, 0.0378]], "relaxed_in": "r²SCAN+rVV10", "starting_structure": "a calculated one from the Alexandria database"}, "values": {"sites": {"Rb": {"Vzz_1e21_V_per_m2": 1.25, "asymmetry": 0.94, "isotope": "87Rb", "quadrupole_coupling_size_MHz": 4.03, "highest_NQR_line_MHz": 2.3}, "Ca": {"Vzz_1e21_V_per_m2": 0.26, "asymmetry": 0.72, "isotope": "43Ca", "quadrupole_coupling_size_MHz": 0.256, "highest_NQR_line_MHz": 0.052}, "Cd": {"Vzz_1e21_V_per_m2": 0.67, "asymmetry": 0.76}, "Br1": {"Vzz_1e21_V_per_m2": 17.5, "asymmetry": 0.16, "Vzz_axis": "towards a neighbouring Cd", "isotope": "79Br", "quadrupole_coupling_size_MHz": 130, "highest_NQR_line_MHz": 65.5}, "Br2": {"Vzz_1e21_V_per_m2": 17.0, "asymmetry": 0.03, "Vzz_axis": "towards a neighbouring Cd", "isotope": "79Br", "quadrupole_coupling_size_MHz": 127, "highest_NQR_line_MHz": 63.4}, "Br3": {"Vzz_1e21_V_per_m2": 16.8, "asymmetry": 0.07, "Vzz_axis": "towards a neighbouring Cd", "isotope": "79Br", "quadrupole_coupling_size_MHz": 126, "highest_NQR_line_MHz": 62.9}}}, "ground_state": {"method": "r²SCAN+rVV10", "program": "dft", "energy_above_hull_meV_per_atom": 20, "magnetic_order": "none"}, "notes_on_the_results": {"notes": ["By Löwdin's projections, Br1's p orbital along the axis of Vzz holds 1.80 electrons, and the two across it 1.92 each on average; Br2's p orbital along the axis of Vzz holds 1.80 electrons, and the two across it 1.92 each on average; Br3's p orbital along the axis of Vzz holds 1.80 electrons, and the two across it 1.92 each on average. These counts move charge from anions to cations, so they compare only between sites with like neighbours, and to about 0.03 electron. In our tests an imbalance of under 0.2 electron followed the gradient poorly.", "Where the asymmetry is near 1, Vzz's sign and axis say little."]}, "run_times": {"this_property": ["r²SCAN+rVV10 single point with electric field gradients (20 atoms, 75 k-points): 21 s on 16 vCPUs (Intel Xeon).", "r²SCAN+rVV10 single point (20 atoms, 75 k-points): 29 s on 16 vCPUs (Intel Xeon).", "Together these used 13 vCPU-minutes."]}}